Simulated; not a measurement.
{"formula": "Tl2AuBr5", "space_group": "C2/m", "property": "electric field gradients and quadrupole couplings", "method": {"name": "r²SCAN+rVV10", "program": "dft", "known_error": "These runs use's own PAW data, which differ from the ground state's."}, "notes": ["The gradients are for atoms at rest. Vzz is the tensor's principal value of largest size. A coupling is the size of eQVzz/h, for the isotope's tabulated quadrupole moment Q (Stone, IAEA, INDC(NDS)-0833, 2021). A site's number counts its element's sites in the structure's order.", "Spin–orbit coupling is left out, which can move the gradients at and beside Tl and Au. In our tests it moved some heavy elements' by next to nothing, and Bi's in Bi₂Se₃ by over half.", "We haven't compared a gradient at Tl with measurement, so the known error doesn't cover it."], "caution": "The crystal's structure or ground state is in some doubt; see the notes after the results.", "values": {"sites": {"Tl": {"Vzz_1e21_V_per_m2": -7.0, "asymmetry": 0.12}, "Au": {"Vzz_1e21_V_per_m2": 3.38, "asymmetry": 0.07, "Vzz_axis": "at 89° to its shortest bond (to Br)", "isotope": "197Au", "quadrupole_coupling_size_MHz": 44.8, "highest_NQR_line_MHz": 22.4}, "Br1": {"Vzz_1e21_V_per_m2": -11.2, "asymmetry": 0.52, "isotope": "79Br", "quadrupole_coupling_size_MHz": 83.3, "highest_NQR_line_MHz": 43.5}, "Br2": {"Vzz_1e21_V_per_m2": 51.7, "asymmetry": 0.03, "isotope": "79Br", "quadrupole_coupling_size_MHz": 386, "highest_NQR_line_MHz": 193}}}, "structure": {"cell": {"a": 9.498, "b": 9.207, "c": 7.265, "beta": 128.47}, "sites": [["Tl", "4i", 0.2938, 0, 0.7112], ["Au", "2a", 0, 0, 0], ["Br", "2d", 0, 0.5, 0.5], ["Br", "8j", 0.0047, 0.19, 0.7651]], "relaxed_in": "r²SCAN+rVV10", "starting_structure": "a calculated one from the Alexandria database"}, "ground_state": {"method": "r²SCAN+rVV10", "program": "dft", "energy_above_hull_meV_per_atom": 20, "magnetic_order": "none"}, "notes_on_the_results": {"notes": ["By Löwdin's projections in the DFT code, Au's d orbitals hold 9.40 electrons, and dxy + dx²−y² − (dxz + dyz)/2 − dz² is −0.48, with z along the axis of Vzz. These counts move charge from anions to cations, so they compare only between sites with like neighbours, and to about 0.03 electron. A positive imbalance makes Vzz more positive, but uneven p orbitals, which aren't counted, often outweigh it.", "The gradient at Au is less sure than the known error says. Those of linear gold(I) were 11 to 38% too small, and those of square-planar gold(III) up to 1.9 mm/s off, most of all where the measured one is near zero.", "The remaining notes are on the crystal's structure and ground state.", "In our tests on compounds of Rh, Ir, Pd, Pt or Au with oxygen or a halogen, so narrow a gap in r²SCAN+rVV10 was typically 45 to 65% narrower than HSE06's, which may itself be too wide."]}, "run_times": {"this_property": ["r²SCAN+rVV10 single point with electric field gradients (8 atoms, 150 k-points): 35 s on 4 vCPUs (Intel Xeon).", "r²SCAN+rVV10 single point (8 atoms, 150 k-points): 29 s on 4 vCPUs (Intel Xeon).", "Together these used 4.3 vCPU-minutes."]}}